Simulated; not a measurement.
{"formula": "GdY2PdPt2In3", "space_group": "Amm2", "property": "orbital make-up of the electronic states", "method": {"name": "r²SCAN, with Löwdin's projections of the states", "program": "our DFT code", "known_error": "In our tests on 61 crystals, our DFT code and VASP agreed within 0.05 eV on a centre and 1 point on a share nine times in ten, but another choice of orbitals often changes a share by 10 to 60% of itself, and typically moves a centre by 0.1 eV, or by 0.3 for an early metal's d and 0.7 for a metal's p."}, "notes": ["Our DFT code projects the states on free atoms' orbitals, made orthogonal by Löwdin's method, and our own script averages over energy, so counts and shares are approximate.", "A shell's centre is the mean energy of the middle 80% of its filled states, over all its element's atoms, and its marks are the means around their 10% and 90% points. Its count includes its share of the bonds, so a formally empty shell has one too.", "r²SCAN puts Gd's filled 4f states about 3 eV too high, and its empty ones too low.", "Energies are from the Fermi level, and states are counted down to −12 eV, or −17 for Gd 5d, Y 4d, In 5s and In 5p. A shell may have gaps between its marks, so its centre is a mean and needn't be a level. Weight in a distant band can pull a mark far out, and the centre too.", "Densities of states are of both spins, and are converged to about 5%, except beside narrow peaks and in dips. Those at the Fermi level are averaged over about 0.1 eV, so beside a steep edge they take in its tail.", "The rest of the states lies in shells that aren't named, such as most elements' outer s, or in no orbital, as between the atoms. Most metals' empty p shells aren't projected on, so their neighbours' counts and shares take in part of that weight.", "The d shells of Gd and Y are wide enough to take in part of the neighbours' states, so their weight in the filled states and at the Fermi level can be too high.", "These states are calculated without spin–orbit coupling, which would split Gd 4f, In 5p and Pt 5d.", "The remaining notes are on the crystal's structure and ground state.", "r²SCAN can choose the wrong magnetic order in a metal."], "caution": "The crystal's structure or ground state is in some doubt; see the notes after the results.", "values": {"filled_shells": {"Gd 5d": {"electrons_per_atom": 2.1, "centre_eV": -2.58, "lower_mark_eV": -5.7, "upper_mark_eV": -0.2}, "Gd 4f": {"electrons_per_atom": 7.1, "centre_eV": -5.25, "lower_mark_eV": -5.3, "upper_mark_eV": -5.2}, "Y 4d": {"electrons_per_atom": 2.0, "centre_eV": -2.51, "lower_mark_eV": -5.6, "upper_mark_eV": -0.2}, "Pd 4d": {"electrons_per_atom": 9.3, "centre_eV": -3.37, "lower_mark_eV": -4.5, "upper_mark_eV": -2.3}, "Pt 5d": {"electrons_per_atom": 9.0, "centre_eV": -3.33, "lower_mark_eV": -4.1, "upper_mark_eV": -2.3}, "In 5s": {"electrons_per_atom": 1.1, "centre_eV": -5.88, "lower_mark_eV": -7.8, "upper_mark_eV": -1.8}, "In 5p": {"electrons_per_atom": 2.2, "centre_eV": -2.52, "lower_mark_eV": -5.6, "upper_mark_eV": -0.3}}, "states_at_the_fermi_level_per_eV_per_atom": 0.69, "mean_states_per_eV_per_atom_in_ranges_from_the_fermi_level": {"−1.5 to 0 eV": 0.52, "−0.3 to 0 eV": 0.68, "0 to 0.3 eV": 0.5, "0 to 1.5 eV": 0.38}, "shares_at_the_fermi_level_percent": {"In 5p": 35, "Y 4d": 29, "Gd 5d": 14, "Pt 5d": 6, "Pd 4d": 3, "In 5s": 2, "Gd 4f": 1, "the rest": 10}, "states_at_the_fermi_level_per_eV_per_atom_of_its_element": {"Gd 5d": 0.88, "Gd 4f": 0.049, "Y 4d": 0.9, "Pd 4d": 0.2, "Pt 5d": 0.19, "In 5s": 0.031, "In 5p": 0.73}}, "structure": {"cell": {"a": 3.834, "b": 13.316, "c": 7.679}, "sites": [["Gd", "2a", 0, 0, 0], ["Y", "4d", 0, 0.2056, 0.3826], ["Pd", "2a", 0, 0, 0.5887], ["Pt", "4e", 0.5, 0.1668, 0.0884], ["In", "2b", 0.5, 0, 0.3326], ["In", "4e", 0.5, 0.1292, 0.7161]], "relaxed_in": "r²SCAN", "starting_structure": "a calculated one from the Open Quantum Materials Database"}, "ground_state": {"method": "r²SCAN", "program": "our DFT code", "energy_above_hull_meV_per_atom": 1, "magnetic_order": "antiferromagnetic", "kind_of_order_is_decided_in_this_method": false}, "notes_on_the_results": {"notes": ["Within 1.5 eV of the Fermi level the density of states, per eV and atom and averaged over about 0.1 eV, is highest (0.76) at −0.05 eV. It stays above half of that from −1.33 to +0.42 eV. Within 1.5 eV of the Fermi level it is lowest (0.21) at +1.10 eV.", "The remaining notes are on the crystal's structure and ground state.", "The magnetic order is undecided, since the lowest states are too close to rank with confidence."]}, "run_times": {"this_property": ["Our DFT code, r²SCAN single point with density of states (18 atoms, 6×6×6 k-mesh, 10×10×10 k-mesh for the density of states, spin-polarised): 14 min on 16 vCPUs (Intel Xeon)."]}}